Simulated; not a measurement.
{"formula": "Pr5Si3", "space_group": "I4/mcm", "property": "plasma frequency and Fermi velocity", "method": {"name": "r²SCAN", "program": "Our DFT code and BoltzTraP2 26.3.1", "known_error": "In our tests on 28 metals, its plasma frequencies missed the measured ones by 13% in the median and were mostly too high, most of all in the magnets Fe and FeSn, at 1.7 and 2.6 times the measured."}, "notes": ["BoltzTraP2 interpolated the bands from 851 irreducible k-points. The sums over the Fermi surface are at 300 K, without spin–orbit coupling. The plasma frequency is Drude's, unscreened. All electrons are taken to have one mean free path λ, which isn't calculated. Correlations that make electrons heavier are left out.", "These are the figures of the magnetic order that is given, and can change much with that order.", "The remaining notes are on the crystal's structure and ground state.", "Pr is calculated as trivalent, with its 4f electrons held in the core, so their moment and levels are left out. Its PAW file is pslibrary's, regenerated with an added f projector that was set by agreement with VASP.", "r²SCAN can give a metal moments that are too large, or that the real one lacks, and can choose the wrong order."], "caution": "The crystal's structure or ground state is in some doubt; see the notes after the results.", "values": {"plasma_frequency_eV": 2.0, "rms_fermi_velocity_1e5_m_per_s": 2.67, "resistivity_times_mean_free_path_1e-16_ohm_m2": 35.1, "lowest_plasma_frequency_eV": 1.71, "highest_plasma_frequency_eV": 2.13, "resistivity_times_mean_free_path_along_best_axis_1e-16_ohm_m2": 30.8, "resistivity_times_mean_free_path_along_worst_axis_1e-16_ohm_m2": 48.7, "spin_polarisation_of_current_percent": 29}, "structure": {"cell": {"a": 7.902, "c": 14.034}, "sites": [["Pr", "4c", 0, 0, 0], ["Pr", "16l", 0.1779, 0.6779, 0.146], ["Si", "4a", 0, 0, 0.25], ["Si", "8h", 0.3871, 0.8871, 0]], "relaxed_in": "r²SCAN", "starting_structure": "a calculated one from the Materials Project"}, "ground_state": {"method": "r²SCAN", "program": "our DFT code", "energy_above_hull_meV_per_atom": 0, "magnetic_order_without_4f_moments": "ferromagnetic"}, "notes_on_the_results": {"notes": ["The plasma frequency is 2.13 eV in the ab plane and 1.71 along c, with a root mean square of 2.00.", "The resistivity times λ is 30.8 × 10⁻¹⁶ Ω m² in the ab plane and 48.7 along c, with a harmonic mean of 35.1.", "The mean plasma frequency is 1.60 eV for the majority spin and 1.19 eV for the minority spin, which add in squares. In these sums the two spins have 0.40 and 0.18 states per eV and atom, with root-mean-square velocities of 2.58 and 2.86 × 10⁵ m/s. With one relaxation time, the current's spin polarisation is 29%, in favour of the majority spin.", "The remaining notes are on the crystal's structure and ground state.", "Learned potentials relaxed some other structures of this formula and put them higher, and DFT didn't calculate them, so one may still be lower."]}, "run_times": {"this_property": ["Our DFT code, r²SCAN single point with band energies, 10 runs (16 atoms, 200 k-points, spin-polarised): from 26 s (bands at 27 k-points) to 87 s (bands at 320 k-points) on 16 vCPUs (AMD EPYC), summing to 11 min.", "BoltzTraP2, band interpolation and Boltzmann transport, 5 runs (16 atoms): from 3 s (20 bands, 27 irreducible k-points) to 13 s (23 bands, 851 irreducible k-points) on 4 vCPUs (AMD EPYC), summing to 33 s.", "Together these used 2.9 vCPU-hours."]}}